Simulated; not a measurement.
{"formula": "HfTaNb2", "space_group": "Fm-3m", "property": "Bader charges", "method": {"name": "r²SCAN, with Bader's analysis of the density", "program": "our DFT code", "known_error": "In our tests on over 100 crystals, our DFT code's and VASP's mean charges of an element differed by 0.01 e in the median, and by about 0.3 e at most, in perchlorates, where our DFT code's match a calculation with all the electrons."}, "notes": ["A Bader charge is not an oxidation state: in a salt it's usually smaller, and in an alloy it also counts how the atoms share the space.", "Our own script averages the atoms' charges, and gives any maximum of the density on a bond between two like atoms of a non-metal or metalloid to those atoms.", "Electrons between the atoms, as in an electride, count as an atom's unless the density has a maximum there.", "The values leave out spin–orbit coupling."], "structure": {"cell": {"a": 6.709}, "sites": [["Hf", "4a", 0, 0, 0], ["Ta", "4b", 0.5, 0.5, 0.5], ["Nb", "8c", 0.25, 0.25, 0.25]], "relaxed_in": "r²SCAN", "starting_structure": "a calculated one from the Alexandria database"}, "values": {"mean_charges_e": {"Hf": 0.76, "Ta": -0.39, "Nb": -0.18}, "mean_basin_volumes_Å3": {"Hf": 16.3, "Ta": 20.8, "Nb": 19.2}}, "ground_state": {"method": "r²SCAN", "program": "our DFT code", "energy_above_hull_meV_per_atom": 87, "magnetic_order": "none"}, "run_times": {"this_property": ["Our DFT code, r²SCAN single point with Bader charges (4 atoms, 14×14×14 k-mesh): 19 s on 4 vCPUs (Intel Xeon)."]}}